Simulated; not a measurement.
{"formula": "NaCaPaO4", "space_group": "Imma", "property": "spin–orbit splittings at the band edges", "method": {"name": "r²SCAN with spin–orbit coupling", "program": "dft", "known_error": "In our tests on 11 semiconductors with no atom heavier than tellurium, r²SCAN's split-off energies were typically 5% under the measured ones (in Carrier and Wei, arXiv:cond-mat/0403409), while its gaps are usually too narrow, and its spin splittings have had only one test against measurement (Sakano et al., arXiv:1205.3005)."}, "notes": ["The bands, and so the gap, were made self-consistent with spin–orbit coupling, with no atom moved.", "The crystal has an inversion, which with time reversal keeps every level twofold, so no band's spins are split.", "Coordinates of k are in the reciprocal axes of the conventional cell.", "The remaining notes are on the crystal's structure and ground state.", "Few compounds of Pa have been made, so a missing competing phase is likelier than usual.", "Where empty 5f levels set the gap, that in r²SCAN can be far narrower than a hybrid functional's, and we haven't tested it against measurement.", "With spin–orbit coupling a gap in r²SCAN is usually too narrow, so it needn't be nearer the real one than the gap without."], "values": {"r²SCAN_gap_without_the_coupling_eV": 3.65, "r²SCAN_gap_with_the_coupling_eV": 3.48, "valence_top_at": "zone-boundary point k = (0, 0.5, 0.5)", "conduction_bottom_at": "zone-boundary point k = (0, 0, 1)", "valence_spin_splitting_meV": 0, "valence_spin_splitting_coefficient_α_eV_Å": 0, "conduction_spin_splitting_meV": 0, "conduction_spin_splitting_coefficient_α_eV_Å": 0}, "structure": {"cell": {"a": 6.774, "b": 7.12, "c": 9.643}, "sites": [["Na", "4e", 0, 0.25, 0.6416], ["Ca", "4c", 0.25, 0.25, 0.25], ["Pa", "4a", 0, 0, 0], ["O", "8h", 0, 0.0257, 0.2149], ["O", "8i", 0.2048, 0.25, 0.0055]], "relaxed_in": "r²SCAN", "starting_structure": "a calculated one from the Alexandria database"}, "ground_state": {"method": "r²SCAN", "program": "dft", "energy_above_hull_meV_per_atom": 72, "magnetic_order": "none"}, "notes_on_the_results": {"notes": ["Without the coupling, neither edge is a threefold level that lies clear of the other bands, so no split-off energy is given."]}, "run_times": {"this_property": ["r²SCAN+SOC single point with band energies (14 atoms, 48 k-points, with a search for the band edges over many further k-points): 11 s on 16 vCPUs (AMD EPYC)."]}}